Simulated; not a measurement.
{"formula": "Cu2GaAlTe4", "space_group": "I-4", "property": "point defect", "of": {"defect": "F on Te's site"}, "method": {"name": "r²SCAN+rVV10 supercell at one k-point, searched from several starting structures in PBEsol, corrected for its size, and set against HSE06's band edges", "program": "VASP 6.6.1, with our DFT code for the band edges and the permittivity, and pydefect 0.10.1 for the correction", "known_error": "Twenty donors' levels were 0.15 eV from measured ones on average, but the seven deeper than 0.1 eV were 0.4 off and the worst 1.4; formation energies were 0.5 eV off for Schottky and Frenkel pairs, nearly all in halides, and a like calculation of neutral oxygen vacancies was 0.8 eV off."}, "notes": ["Charges from +1 to −1 were calculated, in a supercell of 48 atoms whose images lie 11.2 Å apart. There, at one mean-value k-point, away from Γ, VASP relaxed nine defect structures with PBEsol, and then, with r²SCAN+rVV10, the best at each charge that the defect held. A relaxation stops, often at its first step in the second functional, once it is predicted to gain under 4 meV more in the first or 8 meV in the second, and that gain is counted. One that runs out of steps may have up to 50 meV left. The size correction (after Kumagai and Oba) uses a static permittivity of 11.4 to 12.0 by axis.", "F₂ is taken as no richer than at 1000 K and 1 bar, and all else is at 0 K.", "The remaining notes are on the crystal's structure and ground state.", "r²SCAN+rVV10 puts Cu's and Ag's filled d levels too high, so such a compound's gap is typically 0.6 to 1.1 eV too narrow, and can close.", "With spin–orbit coupling a gap in r²SCAN+rVV10 is usually too narrow, so it needn't be nearer the real one than the gap without."], "caution": "Some of these results are doubtful; see the notes after them.", "structure": {"cell": {"a": 6.009, "c": 11.95}, "sites": [["Cu", "2a", 0, 0, 0], ["Cu", "2c", 0, 0.5, 0.25], ["Ga", "2b", 0, 0, 0.5], ["Al", "2d", 0, 0.5, 0.75], ["Te", "8g", 0.2395, 0.2497, 0.1253]], "relaxed_in": "r²SCAN+rVV10", "starting_structure": "a calculated one from the Open Quantum Materials Database"}, "values": {"host_band_gap_eV": 1.59, "stable_charges": [1, 0, -1], "transition_levels": [{"charges": "+1/0", "above_valence_band_eV": 0.62, "below_conduction_band_eV": 0.97}, {"charges": "0/-1", "above_valence_band_eV": 0.66, "below_conduction_band_eV": 0.92}], "formation_energy_with_fermi_level_at_valence_band_top_eV": {"+1": 2.13, "0": 2.75, "-1": 3.41}, "formation_energy_with_fermi_level_in_mid_gap_eV": 2.62, "growth_for_these_energies": {"favours_the_defect": "most", "chemical_potentials_from_elements_at_0_K_eV": {"F": -4.97, "Te": -0.42}, "in_equilibrium_with": ["solid CuGaTe₂ from the Materials Project", "solid Cu₁₀Al₃ (structure by analogy)", "solid AlF₃ from the Materials Project", "solid GaTe from the Materials Project"]}, "unpaired_electrons": {"+1": 0, "0": 1, "-1": 0}}, "ground_state": {"method": "r²SCAN+rVV10", "program": "our DFT code", "energy_above_hull_meV_per_atom": 1, "magnetic_order": "none"}, "notes_on_the_results": {"notes": ["Aligned by the mean electrostatic potential, HSE06's valence-band top lies 0.43 eV below r²SCAN+rVV10's, and its conduction-band bottom 0.17 eV above r²SCAN+rVV10's, whose gap is 0.98 eV with the supercell's settings. These values leave out spin–orbit coupling, which narrows the ground state's gap by 0.16 eV. Unless it is said below, a deep level stays put while those edges move, so its depth changes by that edge's shift.", "At a charge of +1, it has 1 Al at 1.69 Å, where Te had 2 Cu at 2.56 Å, 1 Al at 2.63 Å and 1 Ga at 2.64 Å (of which 2 Cu are now 3.54 to 3.61 Å away and 1 Ga is now 3.13 Å away), and lies 0.9 Å off the site. At a charge of 0, with one unpaired electron and 37% of the atoms' spin on one Ga, it has 1 Al at 1.69 Å and 1 Ga at 2.68 Å, where Te had 2 Cu at 2.56 Å, 1 Al at 2.63 Å and 1 Ga at 2.64 Å (of which 2 Cu are now 3.52 Å away), and lies 0.9 Å off the site. At a charge of −1, it has 1 Al at 1.69 Å and 1 Ga at 2.64 Å, where Te had 2 Cu at 2.56 Å, 1 Al at 2.63 Å and 1 Ga at 2.64 Å (of which 2 Cu are now 3.18 to 3.63 Å away), and lies 1.2 Å off the site, and one Ga atom has moved 1.1 Å towards the defect's site.", "The following capture's numbers are only for information, and aren't settled, since its level may in truth be shallow. At a charge of 0 the defect can capture an electron from the conduction-band bottom, which frees 0.92 eV. The atoms then move, by 7.8 amu^½ Å in mass-weighted distance, and give 0.58 eV to phonons, so the emission peaks at 0.35 eV. Of that relaxation, 0.04 eV is the correction for the cell's size, mostly for the ions' polarisation beyond it. The motion and its forces are only those within the cell. By the forces that set off that motion, the phonons' mean energy is 19 meV, and so the Huang–Rhys factor is 31. That makes the band 0.24 eV wide at half its height in the cold, and 0.42 eV at 300 K. The two states' parabolas cross 0.05 eV up, which is the classical barrier to capture without light. Any error in HSE06's gap passes into these energies.", "The depth of the level (0/−1) is nearly all the valence-band top's move to HSE06's and the size correction, so it may in truth be shallow. The charge 0 is stable by only 0.02 eV, which is within this method's error, so it may not be stable at all. Only the nearest neighbours are listed, so longer bonds may be left out."]}, "run_times": {"this_property": ["Our DFT code, r²SCAN single point, 2 runs (8 atoms): 13 s (4×4×4 k-mesh) and 22 s (200 k-points) on 4 vCPUs.", "Our DFT code, r²SCAN single point with band energies, 3 runs (8 atoms): from 12 s (5×5×5 k-mesh, bands at 4 k-points) to 27 s (4×4×4 k-mesh, bands at 62 k-points) on 4 vCPUs (AMD EPYC), summing to 55 s.", "Our DFT code, HSE06 single point with band energies (8 atoms, 75 k-points, bands at 4 k-points): 96 s on 16 vCPUs (AMD EPYC).", "Our DFT code, r²SCAN DFPT Γ-point phonons, permittivity and Born charges with their ground state (8 atoms, 5×5×5 k-mesh, 8×8×8 k-mesh for the density and further k-points of its own for the field's response): 89 s on 16 vCPUs (AMD EPYC).", "pydefect, finite-size charge corrections, 10 runs: 2 to 3 s each on 4 vCPUs, summing to 21 s.", "Its runs, timed or not, include those on the perfect crystal, and any on an element, but not those behind its hull of competing phases."]}}